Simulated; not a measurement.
{"formula": "Mn5Rh6Zn", "space_group": "Immm", "property": "electric field gradients and quadrupole couplings", "method": {"name": "r²SCAN", "program": "dft", "known_error": "In our tests on 74 crystals, none a known magnet or with a U, 83 quadrupole couplings lay typically 10% from the measured ones, but small ones can be far off, and in four salts with nearly degenerate d orbitals Fe's Mössbauer splittings were mostly 1.6 to 3 times too large."}, "notes": ["The gradients are for atoms at rest. Vzz is the tensor's principal value of largest size. A coupling is the size of eQVzz/h, for the isotope's tabulated quadrupole moment Q (Stone, IAEA, INDC(NDS)-0833, 2021). A site's number counts its element's sites in the structure's order.", "The gradients are those of the magnetic state, whose order, uneven filling of the orbitals or slight distortion can give a site a gradient or an asymmetry that the structure's symmetry forbids. Where it makes a site's atoms differ, the largest is given. An NQR line leaves out the hyperfine field of that order, which would split it.", "The remaining notes are on the crystal's structure and ground state.", "r²SCAN can give a metal moments that are too large, or that the real one lacks, and can choose the wrong order.", "r²SCAN's large moments on Mn made several metals' volumes over 5% too large in our tests."], "caution": "Some of these results are doubtful; see the notes after them.", "structure": {"cell": {"a": 4.239, "b": 6.131, "c": 12.763}, "sites": [["Mn", "2a", 0, 0, 0], ["Mn", "4i", 0, 0, 0.334], ["Mn", "4j", 0.5, 0, 0.1655], ["Rh", "4h", 0, 0.2491, 0.5], ["Rh", "8l", 0, 0.2498, 0.168], ["Zn", "2d", 0.5, 0, 0.5]], "relaxed_in": "r²SCAN", "starting_structure": "a calculated one from the Alexandria database"}, "values": {"sites": {"Mn1": {"Vzz_1e21_V_per_m2": 1.19, "asymmetry": 0.04, "Vzz_axis": "along b", "isotope": "55Mn", "quadrupole_coupling_size_MHz": 9.47, "highest_NQR_line_MHz": 2.84}, "Mn2": {"Vzz_1e21_V_per_m2": 0.91, "asymmetry": 0.09, "Vzz_axis": "along a", "isotope": "55Mn", "quadrupole_coupling_size_MHz": 7.26, "highest_NQR_line_MHz": 2.18}, "Mn3": {"Vzz_1e21_V_per_m2": 0.52, "asymmetry": 0.82, "Vzz_axis": "along a", "isotope": "55Mn", "quadrupole_coupling_size_MHz": 4.16, "highest_NQR_line_MHz": 1.13}, "Rh1": {"Vzz_1e21_V_per_m2": -2.41, "asymmetry": 0.96}, "Rh2": {"Vzz_1e21_V_per_m2": -1.37, "asymmetry": 0.5}, "Zn": {"Vzz_1e21_V_per_m2": -0.55, "asymmetry": 0.53, "isotope": "67Zn", "quadrupole_coupling_size_MHz": 1.62, "highest_NQR_line_MHz": 0.463}}}, "ground_state": {"method": "r²SCAN", "program": "dft", "energy_above_hull_meV_per_atom": 2, "magnetic_order": "antiferromagnetic"}, "notes_on_the_results": {"notes": ["At Mn2, a coarser mesh of k-points changes the gradient by 11%.", "At Mn3, a coarser mesh of k-points changes the gradient by 16%.", "By Löwdin's projections, Mn1's d orbitals hold 5.52 electrons, and dxy + dx²−y² − (dxz + dyz)/2 − dz² is +0.02, with z along the axis of Vzz; Mn2's d orbitals hold 5.48 electrons, and dxy + dx²−y² − (dxz + dyz)/2 − dz² is +0.02, with z along the axis of Vzz; Mn3's d orbitals hold 5.48 electrons, and dxy + dx²−y² − (dxz + dyz)/2 − dz² is +0.02, with z along the axis of Vzz. These counts move charge from anions to cations, so they compare only between sites with like neighbours, and to about 0.03 electron. A positive imbalance makes Vzz more positive, but uneven p orbitals, which aren't counted, often outweigh it.", "At Rh1, Rh2 and Zn, a coarser mesh of k-points may change the gradient by up to a quarter, or by 0.04 × 10²¹ V/m² where it is small.", "Where the asymmetry is near 1, Vzz's sign and axis say little."]}, "run_times": {"this_property": ["r²SCAN single point with electric field gradients, 2 runs (24 atoms, spin-polarised): 2.6 min (270 k-points) and 5.9 min (576 k-points) on 16 vCPUs (Intel Xeon).", "r²SCAN single point (24 atoms, 288 k-points, spin-polarised): 95 s on 16 vCPUs (AMD EPYC).", "Together these used 2.7 vCPU-hours."]}}